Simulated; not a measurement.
{"formula": "AgMnO4", "space_group": "P2_1/c", "property": "point defect", "of": {"defect": "Mo on Mn's site"}, "method": {"name": "DD-RSH-CAM supercell at one k-point, with the atoms held where r²SCAN left them after a search in PBEsol, and corrected for its size", "program": "VASP 6.6.1, with our DFT code for the band gap and the permittivities, and pydefect 0.10.1 for the correction", "known_error": "Four deep acceptors' levels were 0.4 to 1.2 eV deeper than measured."}, "notes": ["Charges from +1 to −1 were calculated, in a supercell of 96 atoms whose images lie 11.1 Å apart. There, at one mean-value k-point, away from Γ, VASP relaxed eleven defect structures with PBEsol, and then, with r²SCAN, the best at each charge that the defect held. A relaxation stops, often at its first step in the second functional, once it is predicted to gain under 4 meV more in the first or 8 meV in the second, and that gain is counted. One that runs out of steps may have up to 50 meV left. The size correction (after Kumagai and Oba) uses a static permittivity of 9.5 to 12.7 by axis.", "The remaining notes are on the crystal's structure and ground state.", "r²SCAN puts Cu's and Ag's filled d levels too high, so such a compound's gap is typically 0.8 to 1.5 eV too narrow, and can close."], "caution": "Some of these results are doubtful; see the notes after them.", "values": {"stable_charges": null, "transition_levels": null}, "structure": {"cell": {"a": 5.568, "b": 8.269, "c": 8.687, "beta": 126.11}, "sites": [["Ag", "4e", 0.0986, 0.0395, 0.343], ["Mn", "4e", 0.3915, 0.6884, 0.6532], ["O", "4e", 0.1973, 0.646, 0.0892], ["O", "4e", 0.23, 0.5612, 0.4826], ["O", "4e", 0.2818, 0.2264, 0.788], ["O", "4e", 0.4212, 0.6152, 0.8369]], "relaxed_in": "r²SCAN", "starting_structure": "a measured one from the Crystallography Open Database"}, "ground_state": {"method": "r²SCAN", "program": "our DFT code", "energy_above_hull_meV_per_atom": 75, "magnetic_order": "none"}, "notes_on_the_results": {"notes": ["VASP then ran DD-RSH-CAM on three of the defect's structures and on the perfect cell, with the atoms held. Those are the states that were stable in r²SCAN or might become so, with any other spin that lay lowest in PBEsol but that neither of the two could hold, and the hybrid hasn't tested any other charge. The valence-band top is the perfect cell's highest level, moved by r²SCAN's step from its k-point to the true top, and the gap of 1.9 eV is DD-RSH-CAM's by our DFT code. DD-RSH-CAM's share of exact exchange falls from 100% at short range to 12% at long range, which is the inverse of the crystal's electronic permittivity, and is half way between at 0.4 Å. Where a band edge is made of d levels whose shell isn't full, DD-RSH-CAM's gap can be far too wide: by 1 to 3 eV in the monoxides from MnO to NiO (Liu et al., 2020, J. Phys.: Condens. Matter 32, 015502). In our tests it is 0.7 eV too wide in TiO₂, whose shell is empty, and in LiCoO₂, whose cobalt has no moment, it is 6.5 eV where HSE06 gives 4.2.", "Its levels in DD-RSH-CAM aren't settled, since not every run finished soundly.", "Counting from the valence-band top, the study from r²SCAN's energies, in HSE06's gap of 1.4 eV, has (0/−1) at 0.17 eV. That puts (0/−1) 1.27 eV below HSE06's conduction-band bottom.", "These further numbers aren't settled. By DD-RSH-CAM's own states, at +1 and −1, (+1/−1) lies 0.58 eV above the valence-band top. The energy of so spread a hole depends on the cell. At its one k-point, the perfect crystal's highest filled level lies 0.09 eV below the valence-band top, and the hole gains up to 0.20 eV by exchange with itself.", "Another form of this crystal is 5 meV per atom lower, so this one may be unstable to a distortion that this supercell can't hold."]}, "run_times": {"this_property": ["Our DFT code, r²SCAN DFPT permittivity and Born charges with their ground state (24 atoms, 120 k-points, further k-points of its own for the field's response): 2.5 min on 16 vCPUs (Intel Xeon).", "Our DFT code, RPA@r²SCAN dielectric matrix at one q-point with its ground state (24 atoms, 2 k-points, 1,348 empty bands, 150 eV screening cutoff): 55 s on 16 vCPUs (Intel Xeon).", "Our DFT code, DD-RSH-CAM single point (24 atoms, 54 k-points): 4.6 min on 16 vCPUs (AMD EPYC).", "Our DFT code, DD-RSH-CAM's screened stand-in single point with band energies (24 atoms, 54 k-points, bands at 2 k-points): 7.9 min on 16 vCPUs (Intel Xeon).", "Our DFT code, r²SCAN single point (24 atoms, 36 k-points): 14 s on 4 vCPUs (Intel Xeon 6975P-C).", "Our DFT code, HSE06 single point with band energies (24 atoms, 54 k-points, bands at 2 k-points): 3.3 min on 16 vCPUs (AMD EPYC).", "Our DFT code, r²SCAN single point with band energies (24 atoms, 60 k-points, bands at 4 k-points): 20 s on 16 vCPUs (Intel Xeon).", "Our DFT code, r²SCAN DFPT Γ-point phonons, permittivity and Born charges with their ground state (24 atoms, 120 k-points, further k-points of its own for the field's response): 10 min on 16 vCPUs (Intel Xeon).", "pydefect, finite-size charge corrections, 12 runs: 2 to 4 s each on 4 vCPUs (AMD EPYC), summing to 37 s.", "Its runs, timed or not, include those on the perfect crystal, and the semilocal search for the defect's structures."]}}